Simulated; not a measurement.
{"guest": "B", "face": "ScSi(010)", "about": "B in place of Sc, from the face inwards. That bears on whether it gathers at the face of a growing film of ScSi, or is buried in it. The face was cut from the crystal with a = 3.98, b = 9.87, c = 3.66 Å, with Sc outermost.", "method": "Plane-wave PAW DFT in VASP 6.6.1, with its usual datasets at 450 eV. rev-vdW-DF2 made the structures, from the proposals of the learned potential PET-MAD. RPBE, BEEF-vdW and r²SCAN+rVV10 are single points on those, with all lengths scaled to each one's own lattice. The face is an ideal one, in a small cell with no other defect, and energies are electronic unless they say otherwise. The slab is Sc24Si24, 12.5 Å thick with its lowest 16 atoms held, in a cell of 0.58 nm² by 26.1 Å. Its k-mesh is 3×3 for structures and 4×4 shifted for energies, which are extrapolated from a Gaussian smearing of 0.2 eV, and have a dipole correction. The slab's runs have no spin, and each state was tested for a magnet from one start in rev-vdW-DF2. Against rev-vdW-DF2's, lengths are +1.2% in RPBE, +0.1% in BEEF-vdW, +0.2% in r²SCAN+rVV10. The guest is counted from BH3 less 3/2 H2, in the gas, and the atom that it replaces from solid Sc, which needn't be in equilibrium with this compound.", "search": "One Sc atom was replaced in each of 3 of its planes. At each site, PET-MAD relaxed 32 starts up to 1.5 Å off the site, and DFT the lowest one or two that stayed within 2.4 Å of it and left the other atoms on theirs. Any structure in which whole planes of the film had slid was set aside, even if lower, since these values are for the unfaulted film. The guest may be lower between the atoms, on top of the face, or where a neighbour has filled the site, none of which is sought here, and nor is any barrier.", "known_errors": ["Our check against measurements, mostly quoted ones, had only lone atoms in pure metals, with no halogen and only two on a lattice site. It added the interstitials' zero-point energies. For the deepest H's energy against the enthalpy of solution in the bulk, in 14 cases (H), rev-vdW-DF2 was off by a mean 0.11 eV (24% of their mean size), and by 21% in the changes between them, which met our mark. The first figure is 42% in RPBE, 52% in BEEF-vdW and 23% in r²SCAN+rVV10. For the face's state against the deepest, beside the enthalpy of segregation, in 15 cases (C, S, Si and H), rev-vdW-DF2 was off by a mean 0.29 eV (23% of their mean size), and by 56% in the changes between them, which missed our mark. The first figure is 25% in RPBE, 25% in BEEF-vdW and 30% in r²SCAN+rVV10. Those on a lattice site were off by 0.70 eV (50%) and 0.75 eV (79%), against measurements that we had marked beforehand as weak.", "In random samples, the differences between a case's states and tops moved by a mean 0.01 eV (1% of their mean size) and at most 0.10 eV, in 174 cases, with two more k-points each way in rev-vdW-DF2. Lone atoms' formation energies then moved by a mean 0.01 eV (1% of their mean size) and at most 0.14 eV, in 171 cases. The Bader charges' grid wasn't tested.", "Our DFT code, a second code with its own datasets, differed on the energies between states and tops by a mean 0.02 eV (1% of their mean size) and at most 0.14 eV, in 122 cases, and in r²SCAN+rVV10 by a mean 0.02 eV (1% of their mean size) and at most 0.15 eV, in 122 cases. It didn't repeat the formation energies.", "On lattice sites, a larger slab moved those differences in rev-vdW-DF2 by a mean 0.11 eV (13% of their mean size) and at most 0.53 eV, in 18 cases, and the formation energies by a mean 0.09 eV (5% of their mean size) and at most 0.59 eV, in 20 cases.", "Between the atoms, a larger slab moved those differences in rev-vdW-DF2 by a mean 0.08 eV (4% of their mean size) and at most 0.37 eV, in 9 cases, and the formation energies by a mean 0.05 eV (4% of their mean size) and at most 0.20 eV, in 9 cases.", "With three times the starts, on the same potential, 1 of 119 states and 1 of 15 tops were new or over 0.05 eV lower."], "sites": [{"site_under_the_outermost_atoms_Å": 0.0, "the_guest_lies": "beside or over the vacancy, rather than in it", "formation_energy_eV": {"rev-vdW-DF2": 2.3, "RPBE": 2.43, "BEEF-vdW": 2.49, "r²SCAN+rVV10": 2.59, "range": "0.29 eV, 12% of their mean size", "signs": "agree"}, "energy_over_that_at_4.8_Å_eV": {"rev-vdW-DF2": -0.65, "RPBE": -0.74, "BEEF-vdW": -0.66, "r²SCAN+rVV10": -0.71, "range": "0.09 eV, 13% of their mean size", "signs": "agree"}, "in_rev-vdW-DF2": {"move_off_the_site_Å": 1.47, "height_over_the_clean_face's_outermost_atoms_Å": -0.73, "nearest_neighbours_Å": {"Si": [1.97, 2.01, 2.01]}, "bader_charge_e": -1.68, "largest_move_of_a_film_atom_Å": 0.45, "it_and_its_neighbours_Å": "B 0.00 0.00 -0.73; Si 0.86 0.00 -2.50; Si 0.54 1.86 -0.18; Si 0.54 -1.86 -0.18"}}, {"site_under_the_outermost_atoms_Å": 2.6, "the_guest_lies": "beside or over the vacancy, rather than in it", "formation_energy_eV": {"rev-vdW-DF2": 3.16, "RPBE": 3.32, "BEEF-vdW": 3.33, "r²SCAN+rVV10": 3.48, "range": "0.32 eV, 10% of their mean size", "signs": "agree"}, "energy_over_that_at_4.8_Å_eV": {"rev-vdW-DF2": 0.2, "RPBE": 0.15, "BEEF-vdW": 0.18, "r²SCAN+rVV10": 0.18, "range": "0.05 eV, 28% of their mean size", "signs": "agree"}, "in_rev-vdW-DF2": {"move_off_the_site_Å": 1.65, "height_over_the_clean_face's_outermost_atoms_Å": -3.53, "nearest_neighbours_Å": {"Si": [2.16, 2.2, 2.2], "Sc": [2.37, 2.37, 2.54]}, "bader_charge_e": -1.24, "largest_move_of_a_film_atom_Å": 0.37, "it_and_its_neighbours_Å": "B 0.00 0.00 -3.53; Si 1.37 0.00 -5.20; Si -0.28 1.72 -2.20; Si -0.28 -1.73 -2.20; Sc -0.61 -1.86 -4.88; Sc -0.61 1.86 -4.88; Sc -2.39 0.00 -2.69"}}, {"site_under_the_outermost_atoms_Å": 4.8, "the_guest_lies": "beside or over the vacancy, rather than in it", "formation_energy_eV": {"rev-vdW-DF2": 2.96, "RPBE": 3.17, "BEEF-vdW": 3.15, "r²SCAN+rVV10": 3.31, "range": "0.35 eV, 11% of their mean size", "signs": "agree"}, "in_rev-vdW-DF2": {"move_off_the_site_Å": 1.64, "height_over_the_clean_face's_outermost_atoms_Å": -4.19, "nearest_neighbours_Å": {"Si": [2.17, 2.17, 2.2], "Sc": [2.41, 2.52, 2.52]}, "bader_charge_e": -1.2, "largest_move_of_a_film_atom_Å": 0.43, "it_and_its_neighbours_Å": "B 0.00 0.00 -4.19; Si -1.82 -0.24 -5.35; Si 1.83 -0.24 -5.35; Si 0.00 1.39 -2.49; Sc 0.00 -2.32 -4.84; Sc 1.97 -0.45 -2.69; Sc -1.97 -0.45 -2.69"}}], "doubts": ["Some of these results are doubtful; see the notes after them."], "notes_on_the_results": {"doubts": ["The state at 2.6 Å isn't the lowest that was found. A structure with one of the film's atoms moved by over 1.5 Å lies 1.16 eV lower, in rev-vdW-DF2 on the structures' mesh, and such structures weren't sought for themselves.", "The state at 4.8 Å may be a magnet, as its test with spin gave no usable energy."]}, "run_times": ["rev-vdW-DF2 single points on a crystal at several volumes in VASP, 2 runs (2 to 4 atoms): 442 to 665 s each on 16 vCPUs (AMD EPYC).", "RPBE single points on a crystal at several volumes in VASP, 2 runs (2 to 4 atoms): 56 to 237 s each on 16 vCPUs (AMD EPYC).", "BEEF-vdW single points on a crystal at several volumes in VASP, 2 runs (2 to 4 atoms): 589 to 801 s each on 16 vCPUs (AMD EPYC, Intel Xeon).", "r²SCAN+rVV10 single points on a crystal at several volumes in VASP, 2 runs (2 to 4 atoms): 231 to 716 s each on 16 vCPUs (AMD EPYC, Intel Xeon).", "a search with the learned potential PET-MAD, 4 runs (48 atoms): 39 to 71 s each on 16 vCPUs (AMD EPYC).", "rev-vdW-DF2 relaxation of a slab in VASP, with the learned potential PET-MAD choosing the steps, 8 runs (48 atoms): 391 to 1,277 s each on 16 vCPUs (AMD EPYC, Intel Xeon).", "rev-vdW-DF2 single point on a slab in VASP, with Bader's charges by critic2, 5 runs (48 atoms): 404 to 634 s each on 16 vCPUs (AMD EPYC, Intel Xeon).", "RPBE, BEEF-vdW and r²SCAN+rVV10 single points on a slab in VASP, 4 runs (48 atoms): 854 to 1,457 s each on 16 vCPUs (AMD EPYC, Intel Xeon).", "rev-vdW-DF2 test for spin in VASP, 4 runs (48 atoms): 1,075 to 1,632 s each on 16 vCPUs (AMD EPYC, Intel Xeon).", "rev-vdW-DF2 relaxation of a molecule, and its single points in four functionals, in VASP, 2 runs (2 to 4 atoms): 132 to 462 s each on 16 vCPUs (AMD EPYC)."]}